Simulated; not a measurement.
{"formula": "Fr2PbF4", "space_group": "I4/mmm", "property": "band gap", "method": {"name": "HSE06, without phonons or spin–orbit coupling, but for the values that name the coupling", "program": "dft", "known_error": "In our tests on ten halides of Tl or Pb, HSE06 without spin–orbit coupling missed the measured gap by 0.3 eV on average, either way."}, "notes": ["The change that spin–orbit coupling makes to the gap is from HSE06 made self-consistent with it.", "In our tests on five halides of Tl or Pb, HSE06's gap with the coupling was 0.4 to 1.0 eV narrower than the measured one.", "Coordinates of k are in the reciprocal axes of the conventional cell.", "The remaining notes are on the crystal's structure and ground state.", "Nearly all the compounds of Fr from which the hull is built are copies of like elements' compounds, so a missing competing phase is likelier than usual."], "structure": {"cell": {"a": 4.838, "c": 15.285}, "sites": [["Fr", "4e", 0, 0, 0.3526], ["Pb", "2a", 0, 0, 0], ["F", "4c", 0, 0.5, 0], ["F", "4e", 0, 0, 0.1592]], "relaxed_in": "r²SCAN", "starting_structure": "a guess, made by putting other elements into another crystal's structure, with its cell estimated from like compounds, by learned potentials and a fit to DFT's volumes"}, "values": {"band_gap_eV": 4.46, "gap_type": "indirect", "valence_top_at": "zone-boundary point k = (0.5, 0.5, 0.5)", "conduction_bottom_at": "zone-boundary point k = (0, 0, 1)", "least_direct_gap_eV": 4.55, "least_direct_gap_at": "zone-boundary point k = (0.5, 0.5, 0)", "band_gap_with_spin_orbit_eV": 3.78, "gap_type_with_spin_orbit": "direct, or nearly so", "least_direct_gap_with_spin_orbit_eV": 3.78}, "ground_state": {"method": "r²SCAN", "program": "dft", "energy_above_hull_meV_per_atom": 3, "band_gap_eV": 3.82, "band_gap_with_spin_orbit_eV": 3.07, "magnetic_order": "none"}, "run_times": {"this_property": ["HSE06 single point with band energies, 2 runs (7 atoms, 32 k-points): 6 s (bands at 2 k-points) and 9 s (bands at 1 k-point) on 16 vCPUs.", "HSE06+SOC single point with band energies (7 atoms, 32 k-points, bands at 1 k-point): 2.5 min on 32 vCPUs (Intel Xeon).", "Together these used 86 vCPU-minutes."]}}